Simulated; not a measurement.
{"formula": "Ca5Ge3H", "space_group": "I4/mcm", "property": "plasma frequency and Fermi velocity", "method": {"name": "r²SCAN", "program": "The DFT code and BoltzTraP2 26.3.1", "known_error": "In our tests on 28 metals, its plasma frequencies missed the measured ones by 13% in the median and were mostly too high, most of all in the magnets Fe and FeSn, at 1.7 and 2.6 times the measured."}, "notes": ["BoltzTraP2 interpolated the bands from 330 irreducible k-points. The sums over the Fermi surface are at 300 K, without spin–orbit coupling. The plasma frequency is Drude's, unscreened. All electrons are taken to have one mean free path λ, which isn't calculated. Correlations that make electrons heavier are left out.", "These are the figures of the magnetic order that is given, and can change much with that order."], "caution": "The crystal's structure or ground state is in some doubt; see the notes after the results.", "structure": {"cell": {"a": 7.691, "c": 14.551}, "sites": [["Ca", "4c", 0, 0, 0], ["Ca", "16l", 0.1667, 0.6667, 0.1498], ["Ge", "4a", 0, 0, 0.25], ["Ge", "8h", 0.3839, 0.8839, 0], ["H", "4b", 0, 0.5, 0.25]], "relaxed_in": "r²SCAN", "starting_structure": "a calculated one from the Materials Project"}, "values": {"plasma_frequency_eV": 1.39, "rms_fermi_velocity_1e5_m_per_s": 2.08, "resistivity_times_mean_free_path_1e-16_ohm_m2": 57.7, "lowest_plasma_frequency_eV": 1.13, "highest_plasma_frequency_eV": 1.81, "resistivity_times_mean_free_path_along_best_axis_1e-16_ohm_m2": 35.3, "resistivity_times_mean_free_path_along_worst_axis_1e-16_ohm_m2": 84.5, "spin_polarisation_of_current_percent": -70}, "ground_state": {"method": "r²SCAN", "program": "dft", "energy_above_hull_meV_per_atom": 0, "magnetic_order": "ferromagnetic"}, "notes_on_the_results": {"notes": ["The plasma frequency is 1.13 eV in the ab plane and 1.81 along c, with a root mean square of 1.39.", "The resistivity times λ is 84.5 × 10⁻¹⁶ Ω m² in the ab plane and 35.3 along c, with a harmonic mean of 57.7.", "The mean plasma frequency is 0.54 eV for the majority spin and 1.28 eV for the minority spin, which add in squares. In these sums the two spins have 0.11 and 0.30 states per eV and atom, with root-mean-square velocities of 1.57 and 2.23 × 10⁵ m/s. With one relaxation time, the current's spin polarisation is 70%, in favour of the minority spin.", "The remaining notes are on the crystal's structure and ground state.", "DFT often gives a metal weak moments that the real one lacks, so this one's may not be real."]}, "run_times": {"this_property": ["r²SCAN single point with band energies, 7 runs (18 atoms, 200 k-points, spin-polarised): from 24 s (bands at 27 k-points) to 2.0 min (bands at 320 k-points) on 16 vCPUs (AMD EPYC), summing to 8.6 min.", "BoltzTraP2, band interpolation and Boltzmann transport, 4 runs (18 atoms, 10 bands): from 2 s (27 irreducible k-points) to 4 s (330 irreducible k-points) on 4 vCPUs, summing to 11 s.", "Together these used 2.3 vCPU-hours."]}}